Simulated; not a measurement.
{"formula": "Ba2AlTeO6", "space_group": "R-3m", "property": "effective masses", "method": {"name": "r²SCAN without spin–orbit coupling or phonons, as the bare bands' conductivity masses, averaged over each edge's carriers at 300 K", "program": "The DFT code and BoltzTraP2 26.3.1", "known_error": "In our tests against HSE06 with spin–orbit coupling, r²SCAN's mean masses were 8% off for the electrons of 12 semiconductors and 13% off for the holes of nine, which were mostly too light."}, "notes": ["A carrier's mass is the harmonic mean over directions.", "The distance to the next band is the least at one k-point, among the states within 0.1 eV of the edge.", "A density-of-states mass gives the effective density of states at 300 K, and can lie under the conductivity mass where a band isn't parabolic.", "Values are capped at 50 mₑ. A heavier mass is only rough, and the interpolation's noise can make it far too light.", "Coordinates of k are in the reciprocal axes of the conventional cell.", "The remaining notes are on the crystal's structure and ground state.", "The gap in r²SCAN is typically 20 to 30% too narrow, by our tests."], "structure": {"cell": {"a": 5.839, "c": 28.908}, "sites": [["Ba", "6c", 0, 0, 0.1246], ["Ba", "6c", 0, 0, 0.2854], ["Al", "6c", 0, 0, 0.4056], ["Te", "3a", 0, 0, 0], ["Te", "3b", 0, 0, 0.5], ["O", "18h", 0.1479, 0.8521, 0.4583], ["O", "18h", 0.16, 0.84, 0.6227]], "relaxed_in": "r²SCAN", "starting_structure": "a calculated one from the Alexandria database"}, "values": {"electron_mass_mₑ": 2.0, "electron_density_of_states_mass_mₑ": 1.8, "effective_density_of_conduction_states_at_300_K_per_cm3": 6.1e+19, "conduction_bottom_at": "Γ", "distance_to_the_next_conduction_band_eV": 0.26, "hole_mass_mₑ": 2.3, "hole_masses_by_direction_mₑ": {"in the ab plane": 1.6, "along c": "over 50"}, "hole_density_of_states_mass_mₑ": 5.8, "effective_density_of_valence_states_at_300_K_per_cm3": 3.5e+20, "valence_top_at": "near k = (0.32, 0.32, 0)", "distance_to_the_next_valence_band_eV": 1.65}, "ground_state": {"method": "r²SCAN", "program": "dft", "energy_above_hull_meV_per_atom": 102, "magnetic_order": "none"}, "notes_on_the_results": {"notes": ["Holes, whose edge lies at a point near k = (0.32, 0.32, 0): 1.57 mₑ in the ab plane and 60 along c, with a harmonic mean of 2.32. Their density-of-states mass, with all bands and valleys, is 5.76 mₑ. At the edge's own wavevector, the next band lies 2.00 eV lower. Among the states within 0.1 eV of the edge, that vertical distance falls to about 1.65 eV."]}, "run_times": {"this_property": ["r²SCAN single point with band energies, 2 runs (20 atoms, 32 k-points): 8 s (bands at 1 k-point) and 15 s (bands at 28 k-points) on 4 vCPUs (AMD EPYC).", "r²SCAN single point with band energies, 4 runs (20 atoms, 32 k-points): from 11 s (bands at 186 k-points) to 22 s (bands at 320 k-points) on 16 vCPUs (AMD EPYC), summing to 62 s.", "BoltzTraP2, band interpolation and Boltzmann transport (20 atoms, 3 bands, 346 irreducible k-points): 3 s on 4 vCPUs (AMD EPYC).", "Together these used 18 vCPU-minutes."]}}